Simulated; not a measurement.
{"material": "amorphous As₄₀In₉Se₅₁", "family": "selector and phase-change alloys", "design": {"base": "Se", "second": "In", "second_percent": 9, "third": "As", "third_percent": 40, "fourth": null, "fourth_percent": 0}, "nominal_atomic_percent": {"As": 40.0, "In": 9.0, "Se": 51.0}, "method": "One cell of this glass, which learned potentials quenched from the melt and DFT then relaxed. One cell's values scatter about the glass's. The melts were cooled under a load, which was chosen to bring six trial glasses near their measured densities. So fast a quench leaves more disorder than a real glass has, and the composition may really crystallise or unmix. VASP then calculated the cells in r²SCAN+rVV10 at one k-point, without spin. A learned potential proposes how the ions follow a strain or a field, and directions in which it slides are pinned. That can leave one cell's modulus a fifth too high. The moduli are Voigt's averages, an upper bound. Neighbours are counted within 0.4 Å of the sum of their covalent radii but not across four-membered rings, and their means are over the atoms. The mean bond length averages each kind of bond's median. The formation energy is from the elements' crystals and molecules, with no correction. The electrons' responses are plain r²SCAN's. The spectrum is of independent electrons on a finer mesh, with the empty bands raised by HSE06's shift. Tauc's line is fitted where α is 100,000 to 400,000 per cm. The index is at 1550 nm, from that spectrum alone. The index leaves out the defects' absorption, below the Tauc gap or under 0.25 eV in r²SCAN. A nearly gapless cell's index can be a fifth from the others'.", "check_against_measurements": {"summary": "Against measurements on chalcogenide films and glasses, this method's mean error, and its root-mean-square error in a change, were: density 3% low and 4% (32 cases, and 1 with no value); Young's modulus 14% low and 20% (32 cases); index 7% high and 11% (18 cases); dielectric constant κ 4% high and 24% (8 cases, and 2 with no value); Tauc gap 22% low and 29% (27 cases). Over amorphous materials of all sorts, they were 1% high and 2% for 50 bond lengths, and 1% high and 13% for 53 coordination numbers. Between like materials the Tauc gap did no better than predicting no change. There were too few cases to judge dielectric constant κ. No formation energy or thermal conductivity was compared.", "properties": {"density": {"bar": "met", "least_change_taken_as_resolved": "10%"}, "Young's modulus": {"bar": "missed, with an error in a change of 20%, against a bar of 13% and 44% for predicting no change", "least_change_taken_as_resolved": "22%"}, "refractive index": {"bar": "missed, with an error in a change of 11%, against a bar of 3.5% and 22% for predicting no change", "least_change_taken_as_resolved": "13%"}, "mean bond length": {"bar": "missed, with an error in a change of 2.7% among films, against a bar of 2% and 22% for predicting no change", "least_change_taken_as_resolved": "4%"}, "mean coordination number": {"bar": "missed, with an error in a change of 13% (15% among films), against a bar of 10% and 69% for predicting no change", "least_change_taken_as_resolved": "17%"}}, "failed": {"Tauc gap, between like materials": "an error in a change of 29%, against a bar of 9% and 24% for predicting no change"}}, "atoms_in_the_cell": {"As": 41, "In": 9, "Se": 52}, "density_g_per_cm3": 4.723, "youngs_modulus_gpa": 22.329, "mean_coordination": 2.745, "mean_bond_length_angstrom": 2.507, "formation_energy_ev_per_atom": -0.125, "bulk_modulus_gpa": 17.762, "shear_modulus_gpa": 8.651, "failures": [], "structure_from_the_learned_potential": {"cubic_cell_side_angstrom": 14.165, "positions_angstrom": {"As": [[13.724, 4.957, 4.659], [7.51, 2.702, 11.695], [10.93, 10.149, 13.242], [13.304, 1.109, 4.122], [8.371, 13.221, 0.181], [5.689, 10.498, 12.207], [10.969, 1.883, 13.015], [0.687, 0.284, 7.862], [7.791, 7.048, 5.383], [7.919, 5.576, 2.107], [2.662, 10.742, 10.892], [7.07, 13.642, 2.302], [13.308, 8.225, 0.571], [7.154, 7.75, 3.074], [5.198, 4.96, 5.427], [7.337, 1.311, 8.262], [11.126, 3.692, 1.956], [2.251, 13.276, 3.48], [8.732, 9.162, 6.107], [4.764, 3.802, 11.855], [12.878, 9.239, 9.593], [4.782, 4.673, 14.157], [12.666, 5.785, 8.035], [1.205, 8.924, 7.172], [8.87, 1.48, 0.104], [1.352, 3.209, 10.436], [4.281, 8.464, 5.891], [4.023, 1.496, 12.266], [6.068, 1.916, 6.201], [1.705, 8.377, 3.214], [6.675, 12.11, 8.852], [3.148, 1.572, 9.97], [6.354, 11.118, 5.146], [8.303, 6.791, 14.12], [9.393, 10.4, 10.001], [0.639, 10.456, 12.367], [3.388, 0.526, 1.77], [13.439, 8.549, 2.979], [10.29, 7.904, 7.764], [2.779, 1.041, 5.025], [5.868, 6.868, 6.865]], "In": [[12.017, 10.601, 5.274], [4.31, 8.284, 0.605], [2.984, 11.783, 6.55], [11.131, 13.908, 7.067], [0.204, 0.26, 12.22], [9.296, 4.289, 8.008], [1.522, 5.981, 2.109], [10.507, 6.23, 11.008], [12.646, 12.781, 1.058]], "Se": [[8.647, 6.843, 9.217], [9.317, 1.71, 6.921], [10.156, 11.806, 1.077], [7.702, 11.487, 3.263], [0.867, 12.396, 13.853], [2.816, 6.002, 13.989], [2.14, 9.577, 1.183], [4.514, 1.796, 3.481], [12.304, 8.008, 11.594], [3.964, 8.844, 11.704], [13.396, 5.857, 0.817], [4.273, 9.963, 7.867], [13.51, 0.99, 1.751], [0.441, 12.249, 6.961], [10.876, 8.448, 0.723], [9.32, 2.13, 2.369], [13.336, 11.376, 10.678], [11.472, 13.83, 4.454], [13.278, 8.353, 6.219], [4.314, 3.361, 7.012], [4.882, 7.063, 2.914], [3.923, 0.03, 6.896], [1.74, 13.778, 10.074], [6.232, 10.038, 0.307], [12.735, 0.858, 8.744], [5.112, 13.186, 0.999], [10.142, 9.114, 4.206], [10.955, 11.413, 7.46], [0.834, 2.7, 12.733], [7.233, 9.771, 9.084], [10.818, 5.924, 6.397], [3.024, 4.903, 10.627], [0.914, 8.245, 9.51], [7.408, 3.923, 5.568], [11.571, 4.212, 9.584], [1.471, 3.928, 3.726], [8.812, 9.706, 12.253], [13.515, 11.002, 3.143], [8.737, 12.737, 9.986], [9.558, 5.019, 13.089], [10.213, 5.771, 2.77], [2.482, 6.978, 6.539], [6.072, 6.504, 13.193], [9.654, 1.756, 10.997], [11.904, 3.223, 4.275], [7.066, 3.492, 9.344], [6.229, 0.651, 11.57], [11.841, 13.829, 12.617], [3.801, 11.538, 4.062], [7.414, 12.696, 6.578], [14.071, 4.158, 6.901], [3.96, 12.232, 12.296]]}}, "structure_relaxed_by_dft": {"cubic_cell_side_angstrom": 14.239, "positions_angstrom": {"As": [[0.022, 4.588, 4.875], [7.575, 2.703, 11.776], [10.869, 10.026, 13.211], [13.334, 1.076, 3.958], [8.283, 13.255, 0.213], [5.767, 10.629, 12.354], [10.982, 1.736, 13.129], [0.744, 0.282, 8.01], [7.893, 7.361, 5.414], [7.922, 5.554, 2.201], [2.684, 10.789, 11.005], [7.034, 13.722, 2.383], [13.346, 8.34, 0.572], [7.214, 7.814, 3.046], [5.369, 5.116, 5.491], [7.412, 1.331, 8.306], [11.122, 3.695, 1.952], [2.097, 13.648, 3.463], [8.682, 9.582, 6.061], [4.755, 3.899, 11.862], [12.857, 9.234, 9.746], [4.776, 4.693, 14.23], [12.685, 5.806, 8.072], [1.129, 9.051, 7.204], [8.843, 1.437, 0.127], [1.219, 3.174, 10.565], [4.283, 8.638, 5.86], [4.042, 1.572, 12.333], [6.111, 2.059, 6.278], [1.69, 8.422, 3.202], [6.603, 12.12, 8.971], [3.08, 1.597, 10.066], [6.75, 11.079, 5.313], [8.343, 6.741, 0.044], [9.349, 10.357, 9.993], [0.612, 10.469, 12.473], [3.491, 0.712, 1.771], [13.482, 8.625, 3.0], [10.979, 7.698, 7.768], [2.896, 1.29, 5.032], [5.939, 7.097, 6.871]], "In": [[12.043, 10.846, 5.308], [4.342, 8.328, 0.592], [3.127, 12.041, 6.374], [11.298, 14.048, 7.189], [0.096, 0.179, 12.305], [9.336, 4.402, 8.007], [1.454, 5.994, 2.104], [10.492, 6.251, 11.115], [12.577, 12.653, 1.054]], "Se": [[8.933, 6.908, 9.105], [9.439, 1.775, 7.046], [10.065, 11.707, 0.973], [7.949, 11.68, 3.352], [0.781, 12.391, 13.951], [2.829, 6.021, 14.061], [2.079, 9.514, 1.092], [4.785, 1.753, 3.526], [12.408, 7.932, 11.737], [4.064, 8.931, 11.812], [13.449, 5.967, 0.719], [4.22, 10.162, 7.822], [13.117, 0.913, 1.565], [0.535, 12.427, 6.897], [10.897, 8.472, 0.761], [9.318, 2.129, 2.385], [13.39, 11.372, 10.728], [11.498, 13.903, 4.553], [13.293, 8.476, 6.187], [4.46, 3.603, 7.145], [4.923, 7.162, 2.946], [3.982, 0.221, 6.913], [1.778, 13.788, 10.255], [6.269, 10.123, 0.367], [12.875, 0.79, 8.994], [5.072, 13.256, 1.056], [10.14, 9.449, 4.166], [11.181, 11.546, 7.645], [0.696, 2.631, 12.857], [7.186, 9.772, 9.044], [11.038, 5.76, 6.262], [2.856, 4.894, 10.752], [0.8, 8.229, 9.484], [7.602, 4.102, 5.691], [11.587, 4.286, 9.626], [1.634, 3.717, 3.357], [8.81, 9.394, 12.193], [13.629, 11.087, 3.158], [8.617, 12.627, 10.308], [9.531, 4.978, 13.166], [10.209, 5.753, 2.886], [2.471, 7.14, 6.548], [6.113, 6.545, 13.333], [9.671, 1.727, 11.078], [12.085, 3.246, 4.194], [7.161, 3.5, 9.419], [6.205, 0.69, 11.57], [11.798, 13.761, 12.597], [3.546, 11.815, 3.851], [7.531, 12.829, 6.83], [0.061, 3.233, 6.719], [3.956, 12.328, 12.361]]}}, "run_times": ["melt and quench on a learned NEP in LAMMPS, and an anneal on PET-MAD-S 1.6, 6 runs (98 to 102 atoms): 698 to 761 s each on 4 vCPUs (Intel Xeon).", "r²SCAN+rVV10 relaxation in VASP, 6 runs (98 to 102 atoms): 623 to 1,268 s each on 16 vCPUs (AMD EPYC, Intel Xeon).", "r²SCAN response to a field in VASP, 3 runs (98 to 102 atoms): 924 to 1,505 s each on 16 vCPUs (AMD EPYC, Intel Xeon).", "r²SCAN+rVV10 force constants in VASP, 3 runs (98 to 102 atoms): 378 to 443 s each on 16 vCPUs (AMD EPYC, Intel Xeon).", "r²SCAN+rVV10 elastic constants in VASP, 5 runs (98 to 102 atoms): 574 to 1,087 s each on 16 vCPUs (AMD EPYC, Intel Xeon).", "HSE06 levels in VASP, 4 runs (98 to 102 atoms): 116 to 168 s each on 16 vCPUs (AMD EPYC, Intel Xeon).", "r²SCAN optical spectrum in VASP, 4 runs (98 to 102 atoms): 387 to 651 s each on 16 vCPUs (AMD EPYC, Intel Xeon).", "r²SCAN response to a field in VASP, with no result: 57 s on 16 vCPUs (Intel Xeon).", "r²SCAN+rVV10 elastic constants in VASP, with no result: 1,040 s on 16 vCPUs (AMD EPYC)."]}